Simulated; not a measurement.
{"formula": "CaIrO3", "space_group": "R-3c", "property": "optical response and colour of a metal", "method": {"name": "r²SCAN", "program": "dft", "known_error": "In our tests on 21 metals, its reflectance near 633 nm missed the measured one by 4 percentage points in the median, but by 19 to 28 in copper, TiN and AuAl₂, and in an earlier test by 38 in VN."}, "notes": ["The spectrum is that of independent particles, without local fields or spin–orbit coupling. The free electrons' damping isn't calculated, but taken as 0.1 eV. The transitions between bands are smeared by 0.1 eV, and their lifetimes, which would smooth peaks and dips, are left out.", "A reflectance is a flat surface's at normal incidence, and the colour is that of its mirror reflection in daylight. They and ε are means over polarisations. The film is free-standing and has that mean ε, and the sunlight is AM1.5G. The sphere is far smaller than the wavelength, and a value for a range is a mean over photon energy.", "These are the figures of the magnetic order that is given, and can change much with that order. The plasma energy and colour can be far off if the moments are false.", "The lowest plasmon is taken as the first energy at which ε₁ rises through zero with an ε₂ under 2, or under 5 if that zero is sharp. The strongest peak of energy loss can lie far higher.", "The remaining notes are on the crystal's structure and ground state.", "Without a U, r²SCAN can turn an insulating oxide or halide with moments into a metal.", "The magnetic orders were compared without spin–orbit coupling, which is strong on Ir, and can change which is lowest.", "r²SCAN can give a metal moments that are too large, or that the real one lacks, and can choose the wrong order."], "caution": "The crystal's structure or ground state is in some doubt; see the notes after the results.", "values": {"unscreened_plasma_energy_of_free_electrons_eV": 2.3, "least_unscreened_plasma_energy_over_polarisations_eV": 2.07, "polarisation_of_plasmon_and_onset": "across c", "lowest_plasmon_eV": 1.27, "interband_onset_eV": null, "width_of_clear_window_above_plasmon_eV": 0.51, "reflectance_percent": {"450 nm": 33, "550 nm": 27, "633 nm": 24, "650 nm": 23}, "permittivity_at_633_nm": {"ε1": 8.1, "ε2": 2.4}, "interband_ε2": {"0.5 eV": 22, "0.75 eV": 6.7, "1 eV": 2.6, "1.25 eV": 1.0, "1.5 eV": 0.52, "2 eV": 2.7, "3 eV": 7.2, "5 eV": 3.3}, "colour_CIELAB": {"L*": 60, "a*": -1, "b*": -8, "C*": 8}, "sunlight_absorbed_by_an_opaque_piece_percent": 67, "daylight_through_a_10_nm_film_percent": 57, "width_of_hyperbolic_range_eV": 0.0, "absorption_of_a_small_sphere_in_water_um2_per_um3": {"400 to 700 nm": 12, "700 to 1350 nm": 14}, "mean_interband_ε2_from_800_to_2500_nm": 4.7}, "structure": {"cell": {"a": 5.583, "c": 12.789}, "sites": [["Ca", "6a", 0, 0, 0.25], ["Ir", "6b", 0, 0, 0], ["O", "18e", 0.4029, 0, 0.25]], "relaxed_in": "r²SCAN", "starting_structure": "a calculated one from the Open Quantum Materials Database"}, "ground_state": {"method": "r²SCAN", "program": "dft", "energy_above_hull_meV_per_atom": 81, "magnetic_order": "ferromagnetic"}, "notes_on_the_results": {"notes": ["The free electrons' plasma energy is 2.30 eV (2.4 across c and 2.1 along c). The plasmon is given for light polarised across c, where the crystal conducts best. With the transitions between bands, the lowest plasmon lies at 1.27 eV, where that polarisation's ε₁ rises through zero and ε₂, with the free electrons' part, is 1.2. By axis, the lowest plasmons are: 1.27 eV across c and 1.23 eV along c.", "Up to 8 eV, the mean ε₂ of the transitions between bands has local peaks of 8.6 at 2.7 eV and 5.7 at 7.1 eV. For light polarised across c, the ε₂ of the transitions between bands is already over 1 at 0.3 eV, the lowest energy that is looked at, so no onset is given. But it falls under 1 higher up. Counting only energies below 5 eV, it stays there longest from 1.26 eV, and that stretch ends at 1.78 eV. It stays under 1 from the plasmon up to 1.78 eV, which is a clear window of 0.51 eV.", "Between 0.5 and 5 eV, a small sphere of it in water absorbs with its most prominent peak at 1.09 eV, where its cross-section for each volume is 50 μm² per μm³ and ε is −3.2 + 2.2i for the polarisation that absorbs most. The sphere's plasmon needs ε₁ near −3.5 and a small ε₂.", "The remaining notes are on the crystal's structure and ground state.", "The crystal lies 81 meV per atom above another structure of this formula, a measured one (COD 9010357) in space group Cmcm.", "The Ir ions lie on a symmetry axis and, by a rough count from the net moment, may have their d level partly filled, and no run started from a Jahn–Teller distortion that alternates from ion to ion. So r²SCAN could have missed a gap that needs such a distortion, or an order of the orbitals or charges.", "Spin–orbit coupling takes the ground state's density of states at the Fermi level from 0.32 to 0.24 per eV per atom.", "Spin–orbit coupling takes the ground state's largest spin moment from 0.47 to 0.23 μB."]}, "run_times": {"this_property": ["r²SCAN single point with independent-particle optics (10 atoms, 1,024 k-points, 104 bands, k·p interpolation between the k-points, spin-polarised): 43 s on 16 vCPUs (AMD EPYC)."]}}